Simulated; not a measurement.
{"formula": "Ba2BiInSe5", "space_group": "Cmc2_1", "property": "quasiparticle band gap", "method": {"name": "G₀W₀ from r²SCAN, without phonons or spin–orbit coupling, but for the values that name the coupling", "program": "dft", "known_error": "In our tests on nine simple compounds of Tl, Pb or Bi, G₀W₀ from r²SCAN was 0.3 eV too wide on average with spin–orbit coupling."}, "notes": ["For the gap with spin–orbit coupling, each band edge is moved as the coupling moves it in r²SCAN.", "The DFT code gives the quasiparticle levels, and our own scripts extrapolate them in plane waves and k-points and interpolate them onto a denser mesh of k-points.", "Coordinates of k are in the reciprocal axes of the conventional cell."], "values": {"band_gap_eV": 2.08, "gap_type": "indirect", "valence_top_at": "near k = (0.26, 1, 0)", "conduction_bottom_at": "Γ", "least_direct_gap_eV": 2.37, "least_direct_gap_at": "Γ", "numerical_error_eV": 0.06, "quasiparticle_weight_at_valence_top": 0.77, "quasiparticle_weight_at_conduction_bottom": 0.79, "gap_between_the_same_states_in_r²SCAN_eV": 1.43, "gap_between_the_same_states_with_bare_exchange_eV": 6.6, "band_gap_with_spin_orbit_eV": 1.98, "least_direct_gap_with_spin_orbit_eV": 2.23}, "measured": ["Measured: band gap 1.4 eV.", "Measured: optical gap 1.4 eV (powder, 298 K, diffuse reflectance)."], "structure": {"cell": {"a": 4.325, "b": 19.093, "c": 13.23}, "sites": [["Ba", "4a", 0, 0.1134, 0], ["Ba", "4a", 0, 0.129, 0.3735], ["Bi", "4a", 0, 0.2163, 0.6632], ["In", "4a", 0, 0.442, 0.2438], ["Se", "4a", 0, 0.045, 0.6322], ["Se", "4a", 0, 0.2847, 0.0177], ["Se", "4a", 0, 0.3125, 0.32], ["Se", "4a", 0, 0.3585, 0.6843], ["Se", "4a", 0, 0.4957, 0.914]], "relaxed_in": "r²SCAN+rVV10", "starting_structure": "a measured one from the Crystallography Open Database"}, "ground_state": {"method": "r²SCAN+rVV10", "program": "dft", "energy_above_hull_meV_per_atom": 0, "band_gap_eV": 1.41, "band_gap_with_spin_orbit_eV": 1.31, "magnetic_order": "none"}, "notes_on_the_results": {"notes": ["G₀W₀ starts from r²SCAN without rVV10, whose gap on this structure is 1.43 eV.", "On 10 k-points, with the screening and the empty bands cut off at 100 eV, G₀W₀'s gap is an unconverged 1.97 eV. Extrapolating the mesh, from 5 and 10 points, changes that by +0.03 eV. Extrapolating the basis, by runs with harder PAW files and cutoffs of up to 260 eV on a coarser mesh, and by a remainder that is fitted to higher cutoffs in small cells, changes it by +0.08 eV. An edge lies between the mesh's points, where the correction is interpolated. The numerical error is about ±0.06 eV, mostly from the basis."]}, "run_times": {"this_property": ["G₀W₀@r²SCAN quasiparticle energies with their ground state, 3 runs (18 atoms): from 2.6 min (3 k-points, 1,479 bands, 105 eV screening cutoff) to 3.0 min (5 k-points, 1,368 bands, 100 eV screening cutoff) on 4 vCPUs, summing to 8.4 min.", "G₀W₀@r²SCAN quasiparticle energies with their ground state, 2 runs (18 atoms): 92 s (10 k-points, 1,368 bands, 100 eV screening cutoff) and 4.7 min (3 k-points, 2,773 bands, 165 eV screening cutoff) on 16 vCPUs.", "G₀W₀@r²SCAN quasiparticle energies with their ground state (18 atoms, 3 k-points, 5,344 bands, 260 eV screening cutoff): 3.9 min on 60 vCPUs (AMD EPYC).", "r²SCAN+rVV10 single point with band energies, 2 runs (18 atoms, 20 k-points): 37 s (bands at 3 k-points) and 60 s (bands at 2 k-points) on 4 vCPUs (Intel Xeon).", "r²SCAN single point, 2 runs (18 atoms): 53 s (20 k-points) and 2.5 min (80 k-points) on 4 vCPUs (Intel Xeon).", "r²SCAN single point with band energies (18 atoms, 20 k-points, bands at 48 k-points): 37 s on 16 vCPUs (AMD EPYC).", "r²SCAN single point with band energies, 3 runs (18 atoms, 20 k-points): from 54 s (bands at 1 k-point) to 79 s (bands at 10 k-points) on 4 vCPUs (Intel Xeon), summing to 3.4 min.", "r²SCAN+SOC single point with band energies (18 atoms, 20 k-points, with a search for the band edges over many further k-points): 2.0 min on 16 vCPUs (Intel Xeon).", "Together these used 7.4 vCPU-hours."]}}